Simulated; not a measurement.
{"formula": "Ba4BiAsCl2", "space_group": "P2/m", "property": "spin–orbit splittings at the band edges", "method": {"name": "r²SCAN with spin–orbit coupling", "program": "dft", "known_error": "In our tests on 11 semiconductors with no atom heavier than tellurium, r²SCAN's split-off energies were typically 5% under the measured ones (in Carrier and Wei, arXiv:cond-mat/0403409), while its gaps are usually too narrow, and its spin splittings have had only one test against measurement (Sakano et al., arXiv:1205.3005)."}, "notes": ["The bands, and so the gap, were made self-consistent with spin–orbit coupling, with no atom moved.", "The crystal has an inversion, which with time reversal keeps every level twofold, so no band's spins are split.", "Coordinates of k are in the reciprocal axes of the conventional cell.", "The remaining notes are on the crystal's structure and ground state.", "The ground state's two gaps alone don't show whether spin–orbit coupling has inverted the bands.", "Without spin–orbit coupling, the gap in r²SCAN+rVV10 of a compound of Pb, Bi or Po can be far wider than the real one, as it is in PbTe and Bi₂Te₃.", "With spin–orbit coupling a gap in r²SCAN+rVV10 is usually too narrow, unless the bands are inverted, so it needn't be nearer the real one than the gap without."], "caution": "Some of these results are doubtful; see the notes after them.", "values": {"r²SCAN_gap_without_the_coupling_eV": 0.9, "r²SCAN_gap_with_the_coupling_eV": 0.61, "valence_top_at": "Γ", "conduction_bottom_at": "zone-boundary point k = (0.5, 0.5, −0.5)", "valence_spin_splitting_meV": 0, "valence_spin_splitting_coefficient_α_eV_Å": 0, "conduction_spin_splitting_meV": 0, "conduction_spin_splitting_coefficient_α_eV_Å": 0}, "structure": {"cell": {"a": 7.873, "b": 4.872, "c": 8.469, "beta": 111.07}, "sites": [["Ba", "2m", 0.2402, 0, 0.737], ["Ba", "2n", 0.2443, 0.5, 0.2607], ["Bi", "1a", 0, 0, 0], ["As", "1f", 0, 0.5, 0.5], ["Cl", "1e", 0.5, 0.5, 0], ["Cl", "1g", 0.5, 0, 0.5]], "relaxed_in": "r²SCAN+rVV10", "starting_structure": "a calculated one from the Alexandria database"}, "ground_state": {"method": "r²SCAN+rVV10", "program": "dft", "energy_above_hull_meV_per_atom": 62, "magnetic_order": "none"}, "notes_on_the_results": {"notes": ["In so narrow a gap the coupling may have inverted the bands, which this calculation doesn't check.", "Without the coupling, neither edge is a threefold level that lies clear of the other bands, so no split-off energy is given."]}, "run_times": {"this_property": ["r²SCAN single point, 2 runs (8 atoms): 10 s (32 k-points) and 29 s (120 k-points) on 4 vCPUs (Intel Xeon).", "r²SCAN single point with band energies (8 atoms, 80 k-points, bands at 137 k-points): 10 s on 16 vCPUs (Intel Xeon).", "r²SCAN single point with band energies (8 atoms, 80 k-points, bands at 10 k-points): 19 s on 4 vCPUs (Intel Xeon).", "r²SCAN+SOC single point with band energies (8 atoms, 54 k-points, with a search for the band edges over many further k-points): 14 s on 16 vCPUs (Intel Xeon).", "Together these used 10 vCPU-minutes."]}}